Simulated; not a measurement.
{"series": "2 H at the O vacancy of amorphous Al₂O₃ in a stack of Al₂O₃ on GaN(0001), by its depth at interface 1, the Ga face, (0001), of GaN under Al₂O₃", "what_changes": "its depth, and with it the local bonds and strain, which differ from site to site", "about": "These values are gathered from the members' own records, and the series may have further members that aren't given here. A pair of members is compared in the methods that have both. The methods disagree on it if two put it in opposite orders, each by more than any stated margin, and it's otherwise too close to tell if one is within that margin. Signs are counted likewise. A percentage is null where the mean size is within the margin. Agreement between methods doesn't show that they're right.", "quantities": [{"quantity": "the binding energy against the free atoms or radicals, in eV, with the Fermi level at mid-gap in GaN", "methods_and_checks": ["Plane-wave PAW DFT, with waves that fade out about a cutoff of 510 eV and end at 561, the one k-point (¼, ¼, ¼) and 0.01 eV of Gaussian smearing. The meta-GGA r²SCAN and the screened hybrid HSE06 each relaxed all the atoms, at a fixed lattice. The learned potential PET-MAD proposed the forms. Each defect is in its lowest held charge, and a group such as OH is whole unless a note says otherwise. A layer's band edges are calculated apart, in the same functional on a k-mesh, and lined up by the potential at its inner atoms. They are the bulk material's, and lack a thin layer's confinement, though a monolayer's are those of the lone sheet. A crystal's have r²SCAN's shift from spin–orbit coupling, which nothing else has, and a glass's lie in the tails of its bands. Against 10 measured activation energies of H₂'s reaction with dangling bonds and of the H's loss, with zero-point terms, HSE06 was 0.35 eV off on average (16% of their size). That missed our marks, but beat predicting no change between like cases. The others' mean misses were: HISS 0.36 eV (17%), r²SCAN 0.39 eV (18%). At the Si and Ge of a channel, its barriers counted from H₂ in the gas were on average 0.33 eV too low (21%), and its energies to free an H atom 0.48 eV too high (18%). Some of the measured barriers count from H₂ dissolved in the oxide, which could move that first error by 0.1 eV (6%) either way. Those are all in Si, SiGe, SiC or SiO₂, and no other material's, passivant's or step's energy was checked. r²SCAN's anharmonic X–H stretches were on average 2.6% from 12 measured ones, some of them on free surfaces. That failed our check, as it did no better between like cases than predicting no change. Against 10 measured levels of dangling bonds at Si and SiC under SiO₂, HSE06 was 0.58 eV off on average (28% of the gap). That failed our check, as it did no better between like cases than predicting no change. On Si its +1/0 levels were on average 0.31 eV too low (28%), and its 0/−1 levels 0.13 eV too high (12%). On SiC those of a C adatom over a second-layer C, which may not be the measured centre, were 2.01 eV too high (62%). On the hollow site, which was tried afterwards, its +1/0 level was 0.43 eV too low (13%), and its 0/−1 level 0.92 eV too high (28%). Against 46 measured levels of main-group defects in bulk crystals, placed in the middle of such stacks' channels, HSE06 gave a value for 43, and was 0.13 eV off on average (7% of the gap). That missed our marks, but beat predicting no change between like cases. Against 24 measured levels of transition metals placed likewise, HSE06 was 0.18 eV off on average (13% of the gap). That passed our check. Against 9 measured levels in insulators, which are less surely assigned, HSE06 gave a value for 7, and was 0.54 eV off on average (8% of the insulator's calculated gap), mostly too low. That missed our marks, but beat predicting no change between like cases. Against 36 measured valence offsets at insulators, HSE06 was 0.73 eV off on average (36% of their size), mostly too low. That missed our marks, but beat predicting no change between like cases. HSE06's isotropic hyperfine couplings were a median of 22% from 9 measured ones. That missed our marks, but beat predicting no change between like cases. For Al₂O₃ on GaN(0001), the HSE06 barrier for holes from GaN into amorphous Al₂O₃, at its (0001) face, is 0.65 eV (60%) under the median of 5 laboratories' measurements, which span 1.4 eV. For Al₂O₃ on GaN(0001), the HSE06 barrier for holes from GaN into amorphous Al₂O₃, at its (000-1) face, is 0.56 eV (28%) under one laboratory's measurement. For Al₂O₃ on GaN(0001), the HSE06 barrier for electrons from GaN into amorphous Al₂O₃, at its (0001) face, is 0.40 eV (18%) under one laboratory's measurement. On Al₂O₃ on GaN(0001): The disorder of so small a cell leaves a built-in field of about 0.9 V/nm in the film, in HSE06, which shifts its levels with depth. The Al₂O₃ has partly ordered, following the crystal, with its O in five planes, so it is no true glass, though its band edges are taken as the glass's."], "members": [{"member": "at a depth of 0.8 Å (O157, which was bonded to two Al and one Ga)", "note": "At mid-gap HSE06 has the charge +2 when bare, and +2 with the passivant. In HSE06's charge +4 the passivant has left the vacancy's neighbours, and bonds only to O161 and O278. That charge's energies and levels are those of the open vacancy with the passivant beside it. In HSE06's charge +3 the passivant has left the vacancy's neighbours, and bonds only to O161 and O278. That charge's energies and levels are those of the open vacancy with the passivant beside it. With the passivant: In r²SCAN charge +4 lies 0.37 eV lower, by its relaxation alone, once the defect has moved to a site nearby, which isn't counted here.", "HSE06": 5.26, "HISS": 5.48, "r²SCAN": 5.39}, {"member": "at a depth of 1.1 Å (O154, which was bonded to two Al and one Ga)", "note": "At mid-gap HSE06 has the charge +2 when bare, and +2 with the passivant. In HSE06's charge +4 the passivant has left the vacancy's neighbours, and bonds only to O157 and O197. That charge's energies and levels are those of the open vacancy with the passivant beside it. In HSE06's charge +3 the passivant has left the vacancy's neighbours, and bonds only to O157 and O197. That charge's energies and levels are those of the open vacancy with the passivant beside it. Bare: In HSE06's charge +2 and +1 the stack has rebonded well beyond the defect, and an atom over 5 Å away has moved by over 1 Å. Its energy and levels include that rearrangement. With the passivant: In HSE06's charge +4 the stack has rebonded well beyond the defect, and an atom over 5 Å away has moved by over 1 Å. Its energy and levels include that rearrangement.", "HSE06": 4.93, "HISS": 4.96, "r²SCAN": 5.11}, {"member": "at a depth of 2.7 Å (O206, which was bonded to three Al)", "note": "At mid-gap HSE06 has the charge +2 when bare, and +2 with the passivant. Bare: In HSE06's charge +2 and +1 the atoms that have moved or rebonded reach nearly or right across the cell, so that form may need its own periodic images. In HSE06's charge +4 the passivant has left the vacancy's neighbours, and bonds only to O153 and O157. That charge's energies and levels are those of the open vacancy with the passivant beside it. In HSE06's charge +3 the passivant has left the vacancy's neighbours, and bonds only to O153 and O157. The vacancy has itself moved or spread, so that charge's energies and levels include a rearrangement, which the bare defect's may lack. Bare: In r²SCAN charge 0 lies 0.19 eV lower, by its relaxation alone, once the defect has moved to a site nearby, which isn't counted here. With the passivant: In HSE06's charge +3 every held start rebonded, so that the defect left the site at which it was made, or spread into the glass. A level to a charge that stayed includes that rearrangement, which needn't be undone when the carrier returns.", "HSE06": 3.25, "HISS": 3.25, "r²SCAN": 3.38}, {"member": "at a depth of 4.8 Å (O207, which was bonded to three Al)", "note": "At mid-gap HSE06 has the charge +2 when bare, and +2 with the passivant. In HSE06's charge +4 the passivant has left the vacancy's neighbours, and bonds only to O185 and O278. That charge's energies and levels are those of the open vacancy with the passivant beside it. In HSE06's charge +3 the passivant has left the vacancy's neighbours, and bonds only to O185 and O278. That charge's energies and levels are those of the open vacancy with the passivant beside it. Bare: In charge +2 the atoms ended in different forms in HSE06 and r²SCAN, so part of their difference is one of structure. With the passivant: In r²SCAN charge +4 lies 0.97 eV lower, by its relaxation alone, once the defect has moved to a site nearby, which isn't counted here.", "HSE06": 5.99, "HISS": 6.09, "r²SCAN": 6.0}], "agreement": {"margin": 0.05, "all methods": {"on_each_member's_sign": {"agree": 4, "disagree": 0}, "on_each_pair's_order": {"agree": 6, "disagree": 0}}, "HISS against HSE06": {"on_each_member's_sign": {"agree": 4, "disagree": 0}, "on_each_pair's_order": {"agree": 6, "disagree": 0}, "mean_difference": 0.0875, "mean_absolute_difference_as_percent_of_the_mean_size": 1.8, "mean_absolute_difference_in_changes_between_members_as_percent_of_their_mean_size": 8.5}, "r²SCAN against HSE06": {"on_each_member's_sign": {"agree": 4, "disagree": 0}, "on_each_pair's_order": {"agree": 6, "disagree": 0}, "mean_difference": 0.113, "mean_absolute_difference_in_changes_between_members_as_percent_of_their_mean_size": 6.0}}}, {"quantity": "the energy that passivation takes up, in eV, with atoms exchanged with their elements and the Fermi level at mid-gap in GaN"}, {"quantity": "the level +4/+3 with the passivant, in eV over the valence edge of GaN", "methods_and_checks": ["Plane-wave PAW DFT, with waves that fade out about a cutoff of 510 eV and end at 561, the one k-point (¼, ¼, ¼) and 0.01 eV of Gaussian smearing. The meta-GGA r²SCAN and the screened hybrid HSE06 each relaxed all the atoms, at a fixed lattice. The learned potential PET-MAD proposed the forms. Each defect is in its lowest held charge, and a group such as OH is whole unless a note says otherwise. A layer's band edges are calculated apart, in the same functional on a k-mesh, and lined up by the potential at its inner atoms. They are the bulk material's, and lack a thin layer's confinement, though a monolayer's are those of the lone sheet. A crystal's have r²SCAN's shift from spin–orbit coupling, which nothing else has, and a glass's lie in the tails of its bands. Against 10 measured activation energies of H₂'s reaction with dangling bonds and of the H's loss, with zero-point terms, HSE06 was 0.35 eV off on average (16% of their size). That missed our marks, but beat predicting no change between like cases. The others' mean misses were: HISS 0.36 eV (17%), r²SCAN 0.39 eV (18%). At the Si and Ge of a channel, its barriers counted from H₂ in the gas were on average 0.33 eV too low (21%), and its energies to free an H atom 0.48 eV too high (18%). Some of the measured barriers count from H₂ dissolved in the oxide, which could move that first error by 0.1 eV (6%) either way. Those are all in Si, SiGe, SiC or SiO₂, and no other material's, passivant's or step's energy was checked. r²SCAN's anharmonic X–H stretches were on average 2.6% from 12 measured ones, some of them on free surfaces. That failed our check, as it did no better between like cases than predicting no change. Against 10 measured levels of dangling bonds at Si and SiC under SiO₂, HSE06 was 0.58 eV off on average (28% of the gap). That failed our check, as it did no better between like cases than predicting no change. On Si its +1/0 levels were on average 0.31 eV too low (28%), and its 0/−1 levels 0.13 eV too high (12%). On SiC those of a C adatom over a second-layer C, which may not be the measured centre, were 2.01 eV too high (62%). On the hollow site, which was tried afterwards, its +1/0 level was 0.43 eV too low (13%), and its 0/−1 level 0.92 eV too high (28%). Against 46 measured levels of main-group defects in bulk crystals, placed in the middle of such stacks' channels, HSE06 gave a value for 43, and was 0.13 eV off on average (7% of the gap). That missed our marks, but beat predicting no change between like cases. Against 24 measured levels of transition metals placed likewise, HSE06 was 0.18 eV off on average (13% of the gap). That passed our check. Against 9 measured levels in insulators, which are less surely assigned, HSE06 gave a value for 7, and was 0.54 eV off on average (8% of the insulator's calculated gap), mostly too low. That missed our marks, but beat predicting no change between like cases. Against 36 measured valence offsets at insulators, HSE06 was 0.73 eV off on average (36% of their size), mostly too low. That missed our marks, but beat predicting no change between like cases. HSE06's isotropic hyperfine couplings were a median of 22% from 9 measured ones. That missed our marks, but beat predicting no change between like cases. For Al₂O₃ on GaN(0001), the HSE06 barrier for holes from GaN into amorphous Al₂O₃, at its (0001) face, is 0.65 eV (60%) under the median of 5 laboratories' measurements, which span 1.4 eV. For Al₂O₃ on GaN(0001), the HSE06 barrier for holes from GaN into amorphous Al₂O₃, at its (000-1) face, is 0.56 eV (28%) under one laboratory's measurement. For Al₂O₃ on GaN(0001), the HSE06 barrier for electrons from GaN into amorphous Al₂O₃, at its (0001) face, is 0.40 eV (18%) under one laboratory's measurement. On Al₂O₃ on GaN(0001): The disorder of so small a cell leaves a built-in field of about 0.9 V/nm in the film, in HSE06, which shifts its levels with depth. The Al₂O₃ has partly ordered, following the crystal, with its O in five planes, so it is no true glass, though its band edges are taken as the glass's."], "members": [{"member": "at a depth of 0.8 Å (O157, which was bonded to two Al and one Ga)", "note": "In HSE06 these two charges are never the lowest together. In HSE06's charge +4 the passivant has left the vacancy's neighbours, and bonds only to O161 and O278. That charge's energies and levels are those of the open vacancy with the passivant beside it. In HSE06's charge +3 the passivant has left the vacancy's neighbours, and bonds only to O161 and O278. That charge's energies and levels are those of the open vacancy with the passivant beside it. With the passivant: In r²SCAN charge +4 lies 0.37 eV lower, by its relaxation alone, once the defect has moved to a site nearby, which isn't counted here.", "HSE06": 1.52, "HISS": 2.02, "TASK": 0.83, "r²SCAN": 0.81}, {"member": "at a depth of 1.1 Å (O154, which was bonded to two Al and one Ga)", "note": "In HSE06 these two charges are never the lowest together. In HSE06's charge +4 the passivant has left the vacancy's neighbours, and bonds only to O157 and O197. That charge's energies and levels are those of the open vacancy with the passivant beside it. In HSE06's charge +3 the passivant has left the vacancy's neighbours, and bonds only to O157 and O197. That charge's energies and levels are those of the open vacancy with the passivant beside it. Bare: In HSE06's charge +2 and +1 the stack has rebonded well beyond the defect, and an atom over 5 Å away has moved by over 1 Å. Its energy and levels include that rearrangement. With the passivant: In HSE06's charge +4 the stack has rebonded well beyond the defect, and an atom over 5 Å away has moved by over 1 Å. Its energy and levels include that rearrangement."}, {"member": "at a depth of 2.7 Å (O206, which was bonded to three Al)", "note": "In HSE06 these two charges are never the lowest together. In HSE06's charge +4 the passivant has left the vacancy's neighbours, and bonds only to O153 and O157. That charge's energies and levels are those of the open vacancy with the passivant beside it. In HSE06's charge +3 the passivant has left the vacancy's neighbours, and bonds only to O153 and O157. The vacancy has itself moved or spread, so that charge's energies and levels include a rearrangement, which the bare defect's may lack. Bare: In r²SCAN charge 0 lies 0.19 eV lower, by its relaxation alone, once the defect has moved to a site nearby, which isn't counted here. With the passivant: In HSE06's charge +3 every held start rebonded, so that the defect left the site at which it was made, or spread into the glass. A level to a charge that stayed includes that rearrangement, which needn't be undone when the carrier returns.", "HSE06": 2.48, "HISS": 2.97, "TASK": 2.15, "r²SCAN": 1.87}, {"member": "at a depth of 4.8 Å (O207, which was bonded to three Al)", "note": "In HSE06 these two charges are never the lowest together. In HSE06's charge +4 the passivant has left the vacancy's neighbours, and bonds only to O185 and O278. That charge's energies and levels are those of the open vacancy with the passivant beside it. In HSE06's charge +3 the passivant has left the vacancy's neighbours, and bonds only to O185 and O278. That charge's energies and levels are those of the open vacancy with the passivant beside it. Bare: In charge +2 the atoms ended in different forms in HSE06 and r²SCAN, so part of their difference is one of structure. With the passivant: In r²SCAN charge +4 lies 0.97 eV lower, by its relaxation alone, once the defect has moved to a site nearby, which isn't counted here.", "HSE06": 2.15, "HISS": 2.63, "TASK": 1.87, "r²SCAN": 1.54}]}, {"quantity": "the level +4/+2 with the passivant, in eV over the valence edge of GaN", "methods_and_checks": ["Plane-wave PAW DFT, with waves that fade out about a cutoff of 510 eV and end at 561, the one k-point (¼, ¼, ¼) and 0.01 eV of Gaussian smearing. The meta-GGA r²SCAN and the screened hybrid HSE06 each relaxed all the atoms, at a fixed lattice. The learned potential PET-MAD proposed the forms. Each defect is in its lowest held charge, and a group such as OH is whole unless a note says otherwise. A layer's band edges are calculated apart, in the same functional on a k-mesh, and lined up by the potential at its inner atoms. They are the bulk material's, and lack a thin layer's confinement, though a monolayer's are those of the lone sheet. A crystal's have r²SCAN's shift from spin–orbit coupling, which nothing else has, and a glass's lie in the tails of its bands. Against 10 measured activation energies of H₂'s reaction with dangling bonds and of the H's loss, with zero-point terms, HSE06 was 0.35 eV off on average (16% of their size). That missed our marks, but beat predicting no change between like cases. The others' mean misses were: HISS 0.36 eV (17%), r²SCAN 0.39 eV (18%). At the Si and Ge of a channel, its barriers counted from H₂ in the gas were on average 0.33 eV too low (21%), and its energies to free an H atom 0.48 eV too high (18%). Some of the measured barriers count from H₂ dissolved in the oxide, which could move that first error by 0.1 eV (6%) either way. Those are all in Si, SiGe, SiC or SiO₂, and no other material's, passivant's or step's energy was checked. r²SCAN's anharmonic X–H stretches were on average 2.6% from 12 measured ones, some of them on free surfaces. That failed our check, as it did no better between like cases than predicting no change. Against 10 measured levels of dangling bonds at Si and SiC under SiO₂, HSE06 was 0.58 eV off on average (28% of the gap). That failed our check, as it did no better between like cases than predicting no change. On Si its +1/0 levels were on average 0.31 eV too low (28%), and its 0/−1 levels 0.13 eV too high (12%). On SiC those of a C adatom over a second-layer C, which may not be the measured centre, were 2.01 eV too high (62%). On the hollow site, which was tried afterwards, its +1/0 level was 0.43 eV too low (13%), and its 0/−1 level 0.92 eV too high (28%). Against 46 measured levels of main-group defects in bulk crystals, placed in the middle of such stacks' channels, HSE06 gave a value for 43, and was 0.13 eV off on average (7% of the gap). That missed our marks, but beat predicting no change between like cases. Against 24 measured levels of transition metals placed likewise, HSE06 was 0.18 eV off on average (13% of the gap). That passed our check. Against 9 measured levels in insulators, which are less surely assigned, HSE06 gave a value for 7, and was 0.54 eV off on average (8% of the insulator's calculated gap), mostly too low. That missed our marks, but beat predicting no change between like cases. Against 36 measured valence offsets at insulators, HSE06 was 0.73 eV off on average (36% of their size), mostly too low. That missed our marks, but beat predicting no change between like cases. HSE06's isotropic hyperfine couplings were a median of 22% from 9 measured ones. That missed our marks, but beat predicting no change between like cases. For Al₂O₃ on GaN(0001), the HSE06 barrier for holes from GaN into amorphous Al₂O₃, at its (0001) face, is 0.65 eV (60%) under the median of 5 laboratories' measurements, which span 1.4 eV. For Al₂O₃ on GaN(0001), the HSE06 barrier for holes from GaN into amorphous Al₂O₃, at its (000-1) face, is 0.56 eV (28%) under one laboratory's measurement. For Al₂O₃ on GaN(0001), the HSE06 barrier for electrons from GaN into amorphous Al₂O₃, at its (0001) face, is 0.40 eV (18%) under one laboratory's measurement. On Al₂O₃ on GaN(0001): The disorder of so small a cell leaves a built-in field of about 0.9 V/nm in the film, in HSE06, which shifts its levels with depth. The Al₂O₃ has partly ordered, following the crystal, with its O in five planes, so it is no true glass, though its band edges are taken as the glass's."], "members": [{"member": "at a depth of 0.8 Å (O157, which was bonded to two Al and one Ga)", "note": "In HSE06's charge +4 the passivant has left the vacancy's neighbours, and bonds only to O161 and O278. That charge's energies and levels are those of the open vacancy with the passivant beside it. In HSE06's charge +3 the passivant has left the vacancy's neighbours, and bonds only to O161 and O278. That charge's energies and levels are those of the open vacancy with the passivant beside it. With the passivant: In r²SCAN charge +4 lies 0.37 eV lower, by its relaxation alone, once the defect has moved to a site nearby, which isn't counted here.", "HSE06": 0.68, "HISS": 1.08, "TASK": -0.15, "r²SCAN": 0.01}, {"member": "at a depth of 1.1 Å (O154, which was bonded to two Al and one Ga)", "note": "In HSE06's charge +4 the passivant has left the vacancy's neighbours, and bonds only to O157 and O197. That charge's energies and levels are those of the open vacancy with the passivant beside it. In HSE06's charge +3 the passivant has left the vacancy's neighbours, and bonds only to O157 and O197. That charge's energies and levels are those of the open vacancy with the passivant beside it. Bare: In HSE06's charge +2 and +1 the stack has rebonded well beyond the defect, and an atom over 5 Å away has moved by over 1 Å. Its energy and levels include that rearrangement. With the passivant: In HSE06's charge +4 the stack has rebonded well beyond the defect, and an atom over 5 Å away has moved by over 1 Å. Its energy and levels include that rearrangement."}, {"member": "at a depth of 2.7 Å (O206, which was bonded to three Al)", "note": "In HSE06's charge +4 the passivant has left the vacancy's neighbours, and bonds only to O153 and O157. That charge's energies and levels are those of the open vacancy with the passivant beside it. In HSE06's charge +3 the passivant has left the vacancy's neighbours, and bonds only to O153 and O157. The vacancy has itself moved or spread, so that charge's energies and levels include a rearrangement, which the bare defect's may lack. Bare: In r²SCAN charge 0 lies 0.19 eV lower, by its relaxation alone, once the defect has moved to a site nearby, which isn't counted here. With the passivant: In HSE06's charge +3 every held start rebonded, so that the defect left the site at which it was made, or spread into the glass. A level to a charge that stayed includes that rearrangement, which needn't be undone when the carrier returns.", "HISS": 1.7, "TASK": 0.78, "r²SCAN": 0.72}, {"member": "at a depth of 4.8 Å (O207, which was bonded to three Al)", "note": "In HSE06's charge +4 the passivant has left the vacancy's neighbours, and bonds only to O185 and O278. That charge's energies and levels are those of the open vacancy with the passivant beside it. In HSE06's charge +3 the passivant has left the vacancy's neighbours, and bonds only to O185 and O278. That charge's energies and levels are those of the open vacancy with the passivant beside it. Bare: In charge +2 the atoms ended in different forms in HSE06 and r²SCAN, so part of their difference is one of structure. With the passivant: In r²SCAN charge +4 lies 0.97 eV lower, by its relaxation alone, once the defect has moved to a site nearby, which isn't counted here.", "HSE06": 0.71, "HISS": 1.04, "TASK": 0.29, "r²SCAN": 0.16}]}, {"quantity": "the level +3/+2 with the passivant, in eV over the valence edge of GaN", "methods_and_checks": ["Plane-wave PAW DFT, with waves that fade out about a cutoff of 510 eV and end at 561, the one k-point (¼, ¼, ¼) and 0.01 eV of Gaussian smearing. The meta-GGA r²SCAN and the screened hybrid HSE06 each relaxed all the atoms, at a fixed lattice. The learned potential PET-MAD proposed the forms. Each defect is in its lowest held charge, and a group such as OH is whole unless a note says otherwise. A layer's band edges are calculated apart, in the same functional on a k-mesh, and lined up by the potential at its inner atoms. They are the bulk material's, and lack a thin layer's confinement, though a monolayer's are those of the lone sheet. A crystal's have r²SCAN's shift from spin–orbit coupling, which nothing else has, and a glass's lie in the tails of its bands. Against 10 measured activation energies of H₂'s reaction with dangling bonds and of the H's loss, with zero-point terms, HSE06 was 0.35 eV off on average (16% of their size). That missed our marks, but beat predicting no change between like cases. The others' mean misses were: HISS 0.36 eV (17%), r²SCAN 0.39 eV (18%). At the Si and Ge of a channel, its barriers counted from H₂ in the gas were on average 0.33 eV too low (21%), and its energies to free an H atom 0.48 eV too high (18%). Some of the measured barriers count from H₂ dissolved in the oxide, which could move that first error by 0.1 eV (6%) either way. Those are all in Si, SiGe, SiC or SiO₂, and no other material's, passivant's or step's energy was checked. r²SCAN's anharmonic X–H stretches were on average 2.6% from 12 measured ones, some of them on free surfaces. That failed our check, as it did no better between like cases than predicting no change. Against 10 measured levels of dangling bonds at Si and SiC under SiO₂, HSE06 was 0.58 eV off on average (28% of the gap). That failed our check, as it did no better between like cases than predicting no change. On Si its +1/0 levels were on average 0.31 eV too low (28%), and its 0/−1 levels 0.13 eV too high (12%). On SiC those of a C adatom over a second-layer C, which may not be the measured centre, were 2.01 eV too high (62%). On the hollow site, which was tried afterwards, its +1/0 level was 0.43 eV too low (13%), and its 0/−1 level 0.92 eV too high (28%). Against 46 measured levels of main-group defects in bulk crystals, placed in the middle of such stacks' channels, HSE06 gave a value for 43, and was 0.13 eV off on average (7% of the gap). That missed our marks, but beat predicting no change between like cases. Against 24 measured levels of transition metals placed likewise, HSE06 was 0.18 eV off on average (13% of the gap). That passed our check. Against 9 measured levels in insulators, which are less surely assigned, HSE06 gave a value for 7, and was 0.54 eV off on average (8% of the insulator's calculated gap), mostly too low. That missed our marks, but beat predicting no change between like cases. Against 36 measured valence offsets at insulators, HSE06 was 0.73 eV off on average (36% of their size), mostly too low. That missed our marks, but beat predicting no change between like cases. HSE06's isotropic hyperfine couplings were a median of 22% from 9 measured ones. That missed our marks, but beat predicting no change between like cases. For Al₂O₃ on GaN(0001), the HSE06 barrier for holes from GaN into amorphous Al₂O₃, at its (0001) face, is 0.65 eV (60%) under the median of 5 laboratories' measurements, which span 1.4 eV. For Al₂O₃ on GaN(0001), the HSE06 barrier for holes from GaN into amorphous Al₂O₃, at its (000-1) face, is 0.56 eV (28%) under one laboratory's measurement. For Al₂O₃ on GaN(0001), the HSE06 barrier for electrons from GaN into amorphous Al₂O₃, at its (0001) face, is 0.40 eV (18%) under one laboratory's measurement. On Al₂O₃ on GaN(0001): The disorder of so small a cell leaves a built-in field of about 0.9 V/nm in the film, in HSE06, which shifts its levels with depth. The Al₂O₃ has partly ordered, following the crystal, with its O in five planes, so it is no true glass, though its band edges are taken as the glass's."], "members": [{"member": "at a depth of 0.8 Å (O157, which was bonded to two Al and one Ga)", "note": "In HSE06 these two charges are never the lowest together. In HSE06's charge +4 the passivant has left the vacancy's neighbours, and bonds only to O161 and O278. That charge's energies and levels are those of the open vacancy with the passivant beside it. In HSE06's charge +3 the passivant has left the vacancy's neighbours, and bonds only to O161 and O278. That charge's energies and levels are those of the open vacancy with the passivant beside it. With the passivant: In r²SCAN charge +4 lies 0.37 eV lower, by its relaxation alone, once the defect has moved to a site nearby, which isn't counted here.", "HSE06": -0.15, "HISS": 0.13, "TASK": -1.13, "r²SCAN": -0.78}, {"member": "at a depth of 1.1 Å (O154, which was bonded to two Al and one Ga)", "note": "In HSE06 these two charges are never the lowest together. In HSE06's charge +4 the passivant has left the vacancy's neighbours, and bonds only to O157 and O197. That charge's energies and levels are those of the open vacancy with the passivant beside it. In HSE06's charge +3 the passivant has left the vacancy's neighbours, and bonds only to O157 and O197. That charge's energies and levels are those of the open vacancy with the passivant beside it. Bare: In HSE06's charge +2 and +1 the stack has rebonded well beyond the defect, and an atom over 5 Å away has moved by over 1 Å. Its energy and levels include that rearrangement. With the passivant: In HSE06's charge +4 the stack has rebonded well beyond the defect, and an atom over 5 Å away has moved by over 1 Å. Its energy and levels include that rearrangement.", "HSE06": -0.08, "HISS": 0.18, "TASK": -0.96, "r²SCAN": -0.71}, {"member": "at a depth of 2.7 Å (O206, which was bonded to three Al)", "note": "In HSE06 these two charges are never the lowest together. In HSE06's charge +4 the passivant has left the vacancy's neighbours, and bonds only to O153 and O157. That charge's energies and levels are those of the open vacancy with the passivant beside it. In HSE06's charge +3 the passivant has left the vacancy's neighbours, and bonds only to O153 and O157. The vacancy has itself moved or spread, so that charge's energies and levels include a rearrangement, which the bare defect's may lack. Bare: In r²SCAN charge 0 lies 0.19 eV lower, by its relaxation alone, once the defect has moved to a site nearby, which isn't counted here. With the passivant: In HSE06's charge +3 every held start rebonded, so that the defect left the site at which it was made, or spread into the glass. A level to a charge that stayed includes that rearrangement, which needn't be undone when the carrier returns.", "HSE06": 0.17, "HISS": 0.44, "TASK": -0.59, "r²SCAN": -0.43}, {"member": "at a depth of 4.8 Å (O207, which was bonded to three Al)", "note": "In HSE06 these two charges are never the lowest together. In HSE06's charge +4 the passivant has left the vacancy's neighbours, and bonds only to O185 and O278. That charge's energies and levels are those of the open vacancy with the passivant beside it. In HSE06's charge +3 the passivant has left the vacancy's neighbours, and bonds only to O185 and O278. That charge's energies and levels are those of the open vacancy with the passivant beside it. Bare: In charge +2 the atoms ended in different forms in HSE06 and r²SCAN, so part of their difference is one of structure. With the passivant: In r²SCAN charge +4 lies 0.97 eV lower, by its relaxation alone, once the defect has moved to a site nearby, which isn't counted here.", "HSE06": -0.73, "HISS": -0.55, "r²SCAN": -1.22}]}, {"quantity": "the level +2/+1 with the passivant, in eV over the valence edge of GaN", "methods_and_checks": ["Plane-wave PAW DFT, with waves that fade out about a cutoff of 510 eV and end at 561, the one k-point (¼, ¼, ¼) and 0.01 eV of Gaussian smearing. The meta-GGA r²SCAN and the screened hybrid HSE06 each relaxed all the atoms, at a fixed lattice. The learned potential PET-MAD proposed the forms. Each defect is in its lowest held charge, and a group such as OH is whole unless a note says otherwise. A layer's band edges are calculated apart, in the same functional on a k-mesh, and lined up by the potential at its inner atoms. They are the bulk material's, and lack a thin layer's confinement, though a monolayer's are those of the lone sheet. A crystal's have r²SCAN's shift from spin–orbit coupling, which nothing else has, and a glass's lie in the tails of its bands. Against 10 measured activation energies of H₂'s reaction with dangling bonds and of the H's loss, with zero-point terms, HSE06 was 0.35 eV off on average (16% of their size). That missed our marks, but beat predicting no change between like cases. The others' mean misses were: HISS 0.36 eV (17%), r²SCAN 0.39 eV (18%). At the Si and Ge of a channel, its barriers counted from H₂ in the gas were on average 0.33 eV too low (21%), and its energies to free an H atom 0.48 eV too high (18%). Some of the measured barriers count from H₂ dissolved in the oxide, which could move that first error by 0.1 eV (6%) either way. Those are all in Si, SiGe, SiC or SiO₂, and no other material's, passivant's or step's energy was checked. r²SCAN's anharmonic X–H stretches were on average 2.6% from 12 measured ones, some of them on free surfaces. That failed our check, as it did no better between like cases than predicting no change. Against 10 measured levels of dangling bonds at Si and SiC under SiO₂, HSE06 was 0.58 eV off on average (28% of the gap). That failed our check, as it did no better between like cases than predicting no change. On Si its +1/0 levels were on average 0.31 eV too low (28%), and its 0/−1 levels 0.13 eV too high (12%). On SiC those of a C adatom over a second-layer C, which may not be the measured centre, were 2.01 eV too high (62%). On the hollow site, which was tried afterwards, its +1/0 level was 0.43 eV too low (13%), and its 0/−1 level 0.92 eV too high (28%). Against 46 measured levels of main-group defects in bulk crystals, placed in the middle of such stacks' channels, HSE06 gave a value for 43, and was 0.13 eV off on average (7% of the gap). That missed our marks, but beat predicting no change between like cases. Against 24 measured levels of transition metals placed likewise, HSE06 was 0.18 eV off on average (13% of the gap). That passed our check. Against 9 measured levels in insulators, which are less surely assigned, HSE06 gave a value for 7, and was 0.54 eV off on average (8% of the insulator's calculated gap), mostly too low. That missed our marks, but beat predicting no change between like cases. Against 36 measured valence offsets at insulators, HSE06 was 0.73 eV off on average (36% of their size), mostly too low. That missed our marks, but beat predicting no change between like cases. HSE06's isotropic hyperfine couplings were a median of 22% from 9 measured ones. That missed our marks, but beat predicting no change between like cases. For Al₂O₃ on GaN(0001), the HSE06 barrier for holes from GaN into amorphous Al₂O₃, at its (0001) face, is 0.65 eV (60%) under the median of 5 laboratories' measurements, which span 1.4 eV. For Al₂O₃ on GaN(0001), the HSE06 barrier for holes from GaN into amorphous Al₂O₃, at its (000-1) face, is 0.56 eV (28%) under one laboratory's measurement. For Al₂O₃ on GaN(0001), the HSE06 barrier for electrons from GaN into amorphous Al₂O₃, at its (0001) face, is 0.40 eV (18%) under one laboratory's measurement. On Al₂O₃ on GaN(0001): The disorder of so small a cell leaves a built-in field of about 0.9 V/nm in the film, in HSE06, which shifts its levels with depth. The Al₂O₃ has partly ordered, following the crystal, with its O in five planes, so it is no true glass, though its band edges are taken as the glass's."], "members": [{"member": "at a depth of 0.8 Å (O157, which was bonded to two Al and one Ga)", "note": "In HSE06 these two charges are never the lowest together. In HSE06's charge +4 the passivant has left the vacancy's neighbours, and bonds only to O161 and O278. That charge's energies and levels are those of the open vacancy with the passivant beside it. In HSE06's charge +3 the passivant has left the vacancy's neighbours, and bonds only to O161 and O278. That charge's energies and levels are those of the open vacancy with the passivant beside it. With the passivant: In r²SCAN charge +4 lies 0.37 eV lower, by its relaxation alone, once the defect has moved to a site nearby, which isn't counted here.", "HSE06": 4.11, "HISS": 4.6, "TASK": 3.8}, {"member": "at a depth of 1.1 Å (O154, which was bonded to two Al and one Ga)", "note": "In HSE06 these two charges are never the lowest together. In HSE06's charge +4 the passivant has left the vacancy's neighbours, and bonds only to O157 and O197. That charge's energies and levels are those of the open vacancy with the passivant beside it. In HSE06's charge +3 the passivant has left the vacancy's neighbours, and bonds only to O157 and O197. That charge's energies and levels are those of the open vacancy with the passivant beside it. Bare: In HSE06's charge +2 and +1 the stack has rebonded well beyond the defect, and an atom over 5 Å away has moved by over 1 Å. Its energy and levels include that rearrangement. With the passivant: In HSE06's charge +4 the stack has rebonded well beyond the defect, and an atom over 5 Å away has moved by over 1 Å. Its energy and levels include that rearrangement.", "HSE06": 3.27, "HISS": 3.8, "TASK": 2.8, "r²SCAN": 2.63}, {"member": "at a depth of 2.7 Å (O206, which was bonded to three Al)", "note": "In HSE06 these two charges are never the lowest together. In HSE06's charge +4 the passivant has left the vacancy's neighbours, and bonds only to O153 and O157. That charge's energies and levels are those of the open vacancy with the passivant beside it. In HSE06's charge +3 the passivant has left the vacancy's neighbours, and bonds only to O153 and O157. The vacancy has itself moved or spread, so that charge's energies and levels include a rearrangement, which the bare defect's may lack. Bare: In r²SCAN charge 0 lies 0.19 eV lower, by its relaxation alone, once the defect has moved to a site nearby, which isn't counted here. With the passivant: In HSE06's charge +3 every held start rebonded, so that the defect left the site at which it was made, or spread into the glass. A level to a charge that stayed includes that rearrangement, which needn't be undone when the carrier returns.", "HSE06": 4.06, "HISS": 4.57, "TASK": 3.82}], "agreement": {"margin": 0.05, "HISS against HSE06": {"on_each_member's_sign": {"agree": 3, "disagree": 0}, "on_each_pair's_order": {"agree": 2, "disagree": 0, "too_close_to_tell": 1}, "mean_difference": 0.51, "mean_absolute_difference_as_percent_of_the_mean_size": 13.4, "mean_absolute_difference_in_changes_between_members_as_percent_of_their_mean_size": 4.8}, "TASK against HSE06": {"on_each_member's_sign": {"agree": 3, "disagree": 0}, "on_each_pair's_order": {"agree": 2, "disagree": 0, "too_close_to_tell": 1}, "mean_difference": -0.34, "mean_absolute_difference_as_percent_of_the_mean_size": 8.9, "mean_absolute_difference_in_changes_between_members_as_percent_of_their_mean_size": 27.4}}}, {"quantity": "the level +2/0 with the passivant, in eV over the valence edge of GaN", "methods_and_checks": ["Plane-wave PAW DFT, with waves that fade out about a cutoff of 510 eV and end at 561, the one k-point (¼, ¼, ¼) and 0.01 eV of Gaussian smearing. The meta-GGA r²SCAN and the screened hybrid HSE06 each relaxed all the atoms, at a fixed lattice. The learned potential PET-MAD proposed the forms. Each defect is in its lowest held charge, and a group such as OH is whole unless a note says otherwise. A layer's band edges are calculated apart, in the same functional on a k-mesh, and lined up by the potential at its inner atoms. They are the bulk material's, and lack a thin layer's confinement, though a monolayer's are those of the lone sheet. A crystal's have r²SCAN's shift from spin–orbit coupling, which nothing else has, and a glass's lie in the tails of its bands. Against 10 measured activation energies of H₂'s reaction with dangling bonds and of the H's loss, with zero-point terms, HSE06 was 0.35 eV off on average (16% of their size). That missed our marks, but beat predicting no change between like cases. The others' mean misses were: HISS 0.36 eV (17%), r²SCAN 0.39 eV (18%). At the Si and Ge of a channel, its barriers counted from H₂ in the gas were on average 0.33 eV too low (21%), and its energies to free an H atom 0.48 eV too high (18%). Some of the measured barriers count from H₂ dissolved in the oxide, which could move that first error by 0.1 eV (6%) either way. Those are all in Si, SiGe, SiC or SiO₂, and no other material's, passivant's or step's energy was checked. r²SCAN's anharmonic X–H stretches were on average 2.6% from 12 measured ones, some of them on free surfaces. That failed our check, as it did no better between like cases than predicting no change. Against 10 measured levels of dangling bonds at Si and SiC under SiO₂, HSE06 was 0.58 eV off on average (28% of the gap). That failed our check, as it did no better between like cases than predicting no change. On Si its +1/0 levels were on average 0.31 eV too low (28%), and its 0/−1 levels 0.13 eV too high (12%). On SiC those of a C adatom over a second-layer C, which may not be the measured centre, were 2.01 eV too high (62%). On the hollow site, which was tried afterwards, its +1/0 level was 0.43 eV too low (13%), and its 0/−1 level 0.92 eV too high (28%). Against 46 measured levels of main-group defects in bulk crystals, placed in the middle of such stacks' channels, HSE06 gave a value for 43, and was 0.13 eV off on average (7% of the gap). That missed our marks, but beat predicting no change between like cases. Against 24 measured levels of transition metals placed likewise, HSE06 was 0.18 eV off on average (13% of the gap). That passed our check. Against 9 measured levels in insulators, which are less surely assigned, HSE06 gave a value for 7, and was 0.54 eV off on average (8% of the insulator's calculated gap), mostly too low. That missed our marks, but beat predicting no change between like cases. Against 36 measured valence offsets at insulators, HSE06 was 0.73 eV off on average (36% of their size), mostly too low. That missed our marks, but beat predicting no change between like cases. HSE06's isotropic hyperfine couplings were a median of 22% from 9 measured ones. That missed our marks, but beat predicting no change between like cases. For Al₂O₃ on GaN(0001), the HSE06 barrier for holes from GaN into amorphous Al₂O₃, at its (0001) face, is 0.65 eV (60%) under the median of 5 laboratories' measurements, which span 1.4 eV. For Al₂O₃ on GaN(0001), the HSE06 barrier for holes from GaN into amorphous Al₂O₃, at its (000-1) face, is 0.56 eV (28%) under one laboratory's measurement. For Al₂O₃ on GaN(0001), the HSE06 barrier for electrons from GaN into amorphous Al₂O₃, at its (0001) face, is 0.40 eV (18%) under one laboratory's measurement. On Al₂O₃ on GaN(0001): The disorder of so small a cell leaves a built-in field of about 0.9 V/nm in the film, in HSE06, which shifts its levels with depth. The Al₂O₃ has partly ordered, following the crystal, with its O in five planes, so it is no true glass, though its band edges are taken as the glass's."], "members": [{"member": "at a depth of 0.8 Å (O157, which was bonded to two Al and one Ga)", "note": "In HSE06's charge +4 the passivant has left the vacancy's neighbours, and bonds only to O161 and O278. That charge's energies and levels are those of the open vacancy with the passivant beside it. In HSE06's charge +3 the passivant has left the vacancy's neighbours, and bonds only to O161 and O278. That charge's energies and levels are those of the open vacancy with the passivant beside it. With the passivant: In r²SCAN charge +4 lies 0.37 eV lower, by its relaxation alone, once the defect has moved to a site nearby, which isn't counted here.", "HSE06": 2.37, "HISS": 2.82, "TASK": 1.85, "r²SCAN": 1.74}, {"member": "at a depth of 1.1 Å (O154, which was bonded to two Al and one Ga)", "note": "In HSE06's charge +4 the passivant has left the vacancy's neighbours, and bonds only to O157 and O197. That charge's energies and levels are those of the open vacancy with the passivant beside it. In HSE06's charge +3 the passivant has left the vacancy's neighbours, and bonds only to O157 and O197. That charge's energies and levels are those of the open vacancy with the passivant beside it. Bare: In HSE06's charge +2 and +1 the stack has rebonded well beyond the defect, and an atom over 5 Å away has moved by over 1 Å. Its energy and levels include that rearrangement. With the passivant: In HSE06's charge +4 the stack has rebonded well beyond the defect, and an atom over 5 Å away has moved by over 1 Å. Its energy and levels include that rearrangement.", "HSE06": 2.33, "HISS": 2.74, "TASK": 1.81, "r²SCAN": 1.72}, {"member": "at a depth of 2.7 Å (O206, which was bonded to three Al)", "note": "In HSE06's charge +4 the passivant has left the vacancy's neighbours, and bonds only to O153 and O157. That charge's energies and levels are those of the open vacancy with the passivant beside it. In HSE06's charge +3 the passivant has left the vacancy's neighbours, and bonds only to O153 and O157. The vacancy has itself moved or spread, so that charge's energies and levels include a rearrangement, which the bare defect's may lack. Bare: In r²SCAN charge 0 lies 0.19 eV lower, by its relaxation alone, once the defect has moved to a site nearby, which isn't counted here. With the passivant: In HSE06's charge +3 every held start rebonded, so that the defect left the site at which it was made, or spread into the glass. A level to a charge that stayed includes that rearrangement, which needn't be undone when the carrier returns.", "HSE06": 2.32, "HISS": 2.8, "TASK": 1.67, "r²SCAN": 1.68}, {"member": "at a depth of 4.8 Å (O207, which was bonded to three Al)", "note": "In HSE06's charge +4 the passivant has left the vacancy's neighbours, and bonds only to O185 and O278. That charge's energies and levels are those of the open vacancy with the passivant beside it. In HSE06's charge +3 the passivant has left the vacancy's neighbours, and bonds only to O185 and O278. That charge's energies and levels are those of the open vacancy with the passivant beside it. Bare: In charge +2 the atoms ended in different forms in HSE06 and r²SCAN, so part of their difference is one of structure. With the passivant: In r²SCAN charge +4 lies 0.97 eV lower, by its relaxation alone, once the defect has moved to a site nearby, which isn't counted here.", "HSE06": 2.75, "HISS": 3.2, "TASK": 2.08, "r²SCAN": 2.07}], "agreement": {"margin": 0.05, "HISS against HSE06": {"on_each_member's_sign": {"agree": 4, "disagree": 0}, "on_each_pair's_order": {"agree": 3, "disagree": 0, "too_close_to_tell": 3}, "mean_difference": 0.448, "mean_absolute_difference_as_percent_of_the_mean_size": 18.3, "mean_absolute_difference_in_changes_between_members_as_percent_of_their_mean_size": 15.8}, "TASK against HSE06": {"on_each_member's_sign": {"agree": 4, "disagree": 0}, "on_each_pair's_order": {"agree": 3, "disagree": 0, "too_close_to_tell": 3}, "mean_difference": -0.59, "mean_absolute_difference_as_percent_of_the_mean_size": 24.2, "mean_absolute_difference_in_changes_between_members_as_percent_of_their_mean_size": 43.6}, "r²SCAN against HSE06": {"on_each_member's_sign": {"agree": 4, "disagree": 0}, "on_each_pair's_order": {"agree": 3, "disagree": 0, "too_close_to_tell": 3}, "mean_difference": -0.64, "mean_absolute_difference_as_percent_of_the_mean_size": 26.2, "mean_absolute_difference_in_changes_between_members_as_percent_of_their_mean_size": 16.5}}}, {"quantity": "the level +1/0 with the passivant, in eV over the valence edge of GaN", "methods_and_checks": ["Plane-wave PAW DFT, with waves that fade out about a cutoff of 510 eV and end at 561, the one k-point (¼, ¼, ¼) and 0.01 eV of Gaussian smearing. The meta-GGA r²SCAN and the screened hybrid HSE06 each relaxed all the atoms, at a fixed lattice. The learned potential PET-MAD proposed the forms. Each defect is in its lowest held charge, and a group such as OH is whole unless a note says otherwise. A layer's band edges are calculated apart, in the same functional on a k-mesh, and lined up by the potential at its inner atoms. They are the bulk material's, and lack a thin layer's confinement, though a monolayer's are those of the lone sheet. A crystal's have r²SCAN's shift from spin–orbit coupling, which nothing else has, and a glass's lie in the tails of its bands. Against 10 measured activation energies of H₂'s reaction with dangling bonds and of the H's loss, with zero-point terms, HSE06 was 0.35 eV off on average (16% of their size). That missed our marks, but beat predicting no change between like cases. The others' mean misses were: HISS 0.36 eV (17%), r²SCAN 0.39 eV (18%). At the Si and Ge of a channel, its barriers counted from H₂ in the gas were on average 0.33 eV too low (21%), and its energies to free an H atom 0.48 eV too high (18%). Some of the measured barriers count from H₂ dissolved in the oxide, which could move that first error by 0.1 eV (6%) either way. Those are all in Si, SiGe, SiC or SiO₂, and no other material's, passivant's or step's energy was checked. r²SCAN's anharmonic X–H stretches were on average 2.6% from 12 measured ones, some of them on free surfaces. That failed our check, as it did no better between like cases than predicting no change. Against 10 measured levels of dangling bonds at Si and SiC under SiO₂, HSE06 was 0.58 eV off on average (28% of the gap). That failed our check, as it did no better between like cases than predicting no change. On Si its +1/0 levels were on average 0.31 eV too low (28%), and its 0/−1 levels 0.13 eV too high (12%). On SiC those of a C adatom over a second-layer C, which may not be the measured centre, were 2.01 eV too high (62%). On the hollow site, which was tried afterwards, its +1/0 level was 0.43 eV too low (13%), and its 0/−1 level 0.92 eV too high (28%). Against 46 measured levels of main-group defects in bulk crystals, placed in the middle of such stacks' channels, HSE06 gave a value for 43, and was 0.13 eV off on average (7% of the gap). That missed our marks, but beat predicting no change between like cases. Against 24 measured levels of transition metals placed likewise, HSE06 was 0.18 eV off on average (13% of the gap). That passed our check. Against 9 measured levels in insulators, which are less surely assigned, HSE06 gave a value for 7, and was 0.54 eV off on average (8% of the insulator's calculated gap), mostly too low. That missed our marks, but beat predicting no change between like cases. Against 36 measured valence offsets at insulators, HSE06 was 0.73 eV off on average (36% of their size), mostly too low. That missed our marks, but beat predicting no change between like cases. HSE06's isotropic hyperfine couplings were a median of 22% from 9 measured ones. That missed our marks, but beat predicting no change between like cases. For Al₂O₃ on GaN(0001), the HSE06 barrier for holes from GaN into amorphous Al₂O₃, at its (0001) face, is 0.65 eV (60%) under the median of 5 laboratories' measurements, which span 1.4 eV. For Al₂O₃ on GaN(0001), the HSE06 barrier for holes from GaN into amorphous Al₂O₃, at its (000-1) face, is 0.56 eV (28%) under one laboratory's measurement. For Al₂O₃ on GaN(0001), the HSE06 barrier for electrons from GaN into amorphous Al₂O₃, at its (0001) face, is 0.40 eV (18%) under one laboratory's measurement. On Al₂O₃ on GaN(0001): The disorder of so small a cell leaves a built-in field of about 0.9 V/nm in the film, in HSE06, which shifts its levels with depth. The Al₂O₃ has partly ordered, following the crystal, with its O in five planes, so it is no true glass, though its band edges are taken as the glass's."], "members": [{"member": "at a depth of 0.8 Å (O157, which was bonded to two Al and one Ga)", "note": "In HSE06 these two charges are never the lowest together. In HSE06's charge +4 the passivant has left the vacancy's neighbours, and bonds only to O161 and O278. That charge's energies and levels are those of the open vacancy with the passivant beside it. In HSE06's charge +3 the passivant has left the vacancy's neighbours, and bonds only to O161 and O278. That charge's energies and levels are those of the open vacancy with the passivant beside it. With the passivant: In r²SCAN charge +4 lies 0.37 eV lower, by its relaxation alone, once the defect has moved to a site nearby, which isn't counted here.", "HSE06": 0.63, "HISS": 1.04, "TASK": -0.1}, {"member": "at a depth of 1.1 Å (O154, which was bonded to two Al and one Ga)", "note": "In HSE06 these two charges are never the lowest together. In HSE06's charge +4 the passivant has left the vacancy's neighbours, and bonds only to O157 and O197. That charge's energies and levels are those of the open vacancy with the passivant beside it. In HSE06's charge +3 the passivant has left the vacancy's neighbours, and bonds only to O157 and O197. That charge's energies and levels are those of the open vacancy with the passivant beside it. Bare: In HSE06's charge +2 and +1 the stack has rebonded well beyond the defect, and an atom over 5 Å away has moved by over 1 Å. Its energy and levels include that rearrangement. With the passivant: In HSE06's charge +4 the stack has rebonded well beyond the defect, and an atom over 5 Å away has moved by over 1 Å. Its energy and levels include that rearrangement.", "HSE06": 1.39, "HISS": 1.68, "TASK": 0.82, "r²SCAN": 0.81}, {"member": "at a depth of 2.7 Å (O206, which was bonded to three Al)", "note": "In HSE06 these two charges are never the lowest together. In HSE06's charge +4 the passivant has left the vacancy's neighbours, and bonds only to O153 and O157. That charge's energies and levels are those of the open vacancy with the passivant beside it. In HSE06's charge +3 the passivant has left the vacancy's neighbours, and bonds only to O153 and O157. The vacancy has itself moved or spread, so that charge's energies and levels include a rearrangement, which the bare defect's may lack. Bare: In r²SCAN charge 0 lies 0.19 eV lower, by its relaxation alone, once the defect has moved to a site nearby, which isn't counted here. With the passivant: In HSE06's charge +3 every held start rebonded, so that the defect left the site at which it was made, or spread into the glass. A level to a charge that stayed includes that rearrangement, which needn't be undone when the carrier returns.", "HSE06": 0.59, "HISS": 1.03, "TASK": -0.49}], "agreement": {"margin": 0.05, "HISS against HSE06": {"on_each_member's_sign": {"agree": 3, "disagree": 0}, "on_each_pair's_order": {"agree": 2, "disagree": 0, "too_close_to_tell": 1}, "mean_difference": 0.38, "mean_absolute_difference_as_percent_of_the_mean_size": 43.7, "mean_absolute_difference_in_changes_between_members_as_percent_of_their_mean_size": 18.8}, "TASK against HSE06": {"on_each_member's_sign": {"agree": 1, "disagree": 2}, "on_each_pair's_order": {"agree": 2, "disagree": 0, "too_close_to_tell": 1}, "mean_difference": -0.793, "mean_absolute_difference_as_percent_of_the_mean_size": 91.2, "mean_absolute_difference_in_changes_between_members_as_percent_of_their_mean_size": 63.8}}}]}